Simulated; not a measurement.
{"formula": "LaZnSn", "space_group": "P-6m2", "property": "electric field gradients and quadrupole couplings", "method": {"name": "r²SCAN", "program": "dft", "known_error": "In our tests on 74 crystals, 83 quadrupole couplings of various elements lay typically 10% from the measured ones, and within 25% four times in five, though small ones can be far off."}, "notes": ["The gradients are for atoms at rest. Vzz is the tensor's principal value of largest size. A coupling is the size of eQVzz/h, for the isotope's tabulated quadrupole moment Q (Stone, IAEA, INDC(NDS)-0833, 2021). A site's number counts its element's sites in the structure's order.", "Spin–orbit coupling is left out, which can move the gradients at and beside Sn. In our tests it moved some heavy elements' by next to nothing, and Bi's in Bi₂Se₃ by over half."], "caution": "The crystal's structure or ground state is in some doubt; see the notes after the results.", "values": {"sites": {"La1": {"Vzz_1e21_V_per_m2": 3.88, "asymmetry": 0.0, "Vzz_axis": "along c", "isotope": "139La", "quadrupole_coupling_size_MHz": 19.3, "highest_NQR_line_MHz": 4.14}, "La2": {"Vzz_1e21_V_per_m2": 0.79, "asymmetry": 0.0, "Vzz_axis": "along c", "isotope": "139La", "quadrupole_coupling_size_MHz": 3.91, "highest_NQR_line_MHz": 0.838}, "Zn1": {"Vzz_1e21_V_per_m2": 3.21, "asymmetry": 0.0, "isotope": "67Zn", "quadrupole_coupling_size_MHz": 9.46, "highest_NQR_line_MHz": 2.84}, "Zn2": {"Vzz_1e21_V_per_m2": 2.21, "asymmetry": 0.0, "isotope": "67Zn", "quadrupole_coupling_size_MHz": 6.51, "highest_NQR_line_MHz": 1.95}, "Sn1": {"Vzz_1e21_V_per_m2": -7.95, "asymmetry": 0.0}, "Sn2": {"Vzz_1e21_V_per_m2": -4.88, "asymmetry": 0.0}}}, "structure": {"cell": {"a": 4.538, "c": 13.306}, "sites": [["La", "1a", 0, 0, 0], ["La", "2g", 0, 0, 0.3312], ["Zn", "1d", "1/3", "2/3", 0.5], ["Zn", "2i", "2/3", "1/3", 0.1324], ["Sn", "1f", "2/3", "1/3", 0.5], ["Sn", "2h", "1/3", "2/3", 0.1757]], "relaxed_in": "r²SCAN", "starting_structure": "a calculated one from the Alexandria database"}, "ground_state": {"method": "r²SCAN", "program": "dft", "energy_above_hull_meV_per_atom": 28, "magnetic_order": "none"}, "notes_on_the_results": {"notes": ["At Zn1, Zn2, Sn1 and Sn2, a coarser mesh of k-points may change the gradient by up to a quarter, or by 0.04 × 10²¹ V/m² where it is small.", "The remaining notes are on the crystal's structure and ground state.", "The crystal lies 28 meV per atom above another structure of this formula, one from the Materials Project in space group P6_3/mmc."]}, "run_times": {"this_property": ["r²SCAN single point with electric field gradients (9 atoms, 2,268 k-points): 31 s on 16 vCPUs (AMD EPYC).", "r²SCAN single point with electric field gradients (9 atoms, 980 k-points): 52 s on 4 vCPUs (AMD EPYC).", "Together these used 12 vCPU-minutes."]}}